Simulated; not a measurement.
{"material": "amorphous SiO₂/largely crystalline HfO₂ with an oxide layer of 75% Dy and 25% Nb", "family": "dipole layers between amorphous silica and largely crystalline hafnia", "design": {"dopant": "Dy", "codopant": "Nb", "share": 25}, "added_cations_1e14_per_cm2": {"Dy": 5.44, "Nb": 1.81}, "method": "Learned potentials made this structure. NEP89 quenched the two films, and PET-MAD relaxed them, and then, with every mass set to 25 u, melted the middle of the stack at 5000 K, held it at 3200 K for 4.5 ps, cooled it to 1400 K in 9 ps and then to 100 K, and relaxed it. r²SCAN in our DFT code at 500 eV (PAW, Γ point, dipole correction) then relaxed it for up to 12 steps, towards 0.12 eV/Å. Atoms tagged 0 stayed where the potentials put them, and those tagged 2 moved as one body. The undoped stacks' and crystalline oxides' values were calculated beforehand in our DFT code, with the same PAW files. A threshold shift is the vacuum step of a blank, which is the same stack with a layer of HfO₂, less this stack's. The learned potential is poor for open 4f shells, so it melted Y in place of Dy, and only the DFT relaxation tells the two apart. There Dy is trivalent, with its 4f electrons held in the core, so their levels are left out of the gap.", "check_against_measurements": "This method missed its check: for six elements, differences between mean shifts were 0.32 V off, where 0.25 was allowed and predicting no change gives 0.44. That supports a large change's direction, and not its size. The other quantities are unchecked. Measured with Dy alone, in other stacks: about −0.25 V from a 1 nm cap, of which an unknown share reached the interface (Van Elshocht et al., Journal of Vacuum Science and Technology B 27, 209, 2009). No measured shift was compared for Nb.", "limits": "There is no silicon channel, gate metal or fixed charge, and the layer was put at the interface by hand. The potentials have no explicit long-range electrostatics. PET-MAD's energies favour large dipoles more than r²SCAN's do, so it probably exaggerates differences between layers. The slab's free faces can set its gap. The melt's height is fixed by an assumed volume for each oxide, which the added thickness mostly repeats.", "note": "This is one small glass. Its step scatters from glass to glass by 0.6 to 1.2 V, depending on the layer, so only the mean of many is a prediction. A state's shares are as our DFT code divides it among the atoms, and another division would give other shares.", "caution": "Some of these results are doubtful; see the notes after them.", "zero_of_the_shifts": "The blank only adds HfO₂ to HfO₂, which should shift nothing, yet its vacuum step lies 0.26 ± 0.05 V from that of the stack with no layer, for an unknown cause. So the zero of these shifts is unsure by about that much, and those from the blank were mostly more negative than the measured ones.", "threshold_shift_of_all_cells_V": {"mean": -0.32, "standard_error": 0.066, "cells": 128, "mean_from_the_stack_with_no_layer": -0.056}, "r2SCAN": {"vacuum_step_hafnia_less_silica_eV": -1.361, "slab_gap_eV": 3.367, "highest_filled_state_shares": {"O": 0.95, "Si": 0.0, "Hf": 0.05, "Dy": 0.0, "Nb": 0.0}, "lowest_empty_state_shares": {"O": 0.32, "Si": 0.0, "Hf": 0.08, "Dy": 0.02, "Nb": 0.58}, "threshold_shift_V": -0.257, "largest_force_left_eV_per_angstrom": 0.069, "dopants": {"Dy": {"effective_coordination_number": 5.28, "oxygen_bond_angstrom": 2.272, "share_of_its_oxygens_on_Si": 0.64, "share_of_its_oxygens_on_Hf": 0.36}, "Nb": {"effective_coordination_number": 4.76, "oxygen_bond_angstrom": 1.949, "share_of_its_oxygens_on_Si": 0.25, "share_of_its_oxygens_on_Hf": 0.5}}, "Si_O_Si_bridges": 40, "oxygens_on_one_Si": 16, "O_O_bonds": 0}, "structure_from_the_learned_potentials": {"cell_angstrom": [10.5, 10.5, 29.0], "elements": "O O O O Si O Si O O O O O Si O O Si Si Si O Si Si O O O Si O Si O O Si O O O Si O O O O O Si Si O O Si O O O O O Si Si O O O O O O Si Si O Si O O O Si Si O O Si O O Si O O Hf Hf O O O O O O O O O Hf Hf O Hf O Hf Hf Hf Hf O O Hf O Hf O O O O O O O O Hf Hf O Hf Hf Hf O O O Hf O O O O O O Hf O Hf O O O O O O Hf Hf O O O Hf O O O O Hf Hf O O O O Dy O Nb Dy O Nb Dy O O O O O Dy O Dy O O Dy", "tags": "1011000011011110101110010000111011011111000100010111010000001110010100101121121211222112121112222122121112122222112222212112111112122121111222121111111111111111111111", "positions_angstrom": [[2.441, 5.581, 10.073], [8.443, 6.073, 7.597], [6.201, 5.149, 12.173], [5.272, 10.353, 11.599], [9.724, 2.888, 8.078], [2.887, 0.908, 7.783], [4.263, 3.494, 6.751], [10.034, 6.24, 5.587], [0.677, 9.161, 9.996], [2.255, 9.638, 12.054], [4.219, 4.968, 6.084], [9.839, 6.685, 10.064], [3.622, 1.748, 8.982], [4.888, 6.45, 10.381], [0.93, 4.821, 12.398], [7.697, 0.242, 5.608], [8.719, 0.824, 13.325], [8.454, 5.959, 5.964], [6.9, 1.682, 10.591], [2.486, 2.796, 15.254], [4.951, 6.166, 11.984], [3.634, 6.554, 7.946], [2.22, 6.694, 5.781], [9.778, 10.436, 14.085], [1.938, 1.7, 6.696], [7.77, 4.581, 5.374], [6.352, 8.117, 5.868], [4.83, 7.526, 5.724], [7.744, 5.287, 10.008], [5.979, 0.404, 10.252], [8.393, 3.442, 11.628], [3.028, 2.708, 5.995], [8.924, 8.831, 8.729], [9.071, 5.669, 9.076], [8.655, 2.882, 6.891], [9.211, 2.007, 9.357], [10.202, 6.737, 18.001], [4.934, 7.55, 12.873], [2.964, 1.826, 10.432], [8.448, 2.06, 10.772], [7.491, 9.409, 8.251], [9.236, 10.458, 5.165], [0.541, 7.594, 7.682], [1.964, 8.647, 10.823], [6.641, 9.567, 5.136], [3.904, 3.24, 8.343], [10.012, 4.357, 8.713], [6.822, 9.689, 9.667], [6.643, 8.289, 7.451], [3.543, 6.66, 9.508], [7.718, 4.932, 11.589], [3.121, 8.223, 9.814], [7.672, 0.173, 7.242], [1.631, 7.292, 11.744], [0.144, 10.117, 7.449], [0.609, 8.67, 5.281], [5.844, 3.1, 6.58], [0.024, 8.908, 8.53], [0.727, 7.261, 6.082], [7.322, 1.73, 5.056], [2.056, 5.626, 11.655], [2.244, 5.592, 19.497], [3.493, 5.546, 12.459], [1.306, 0.767, 5.524], [0.179, 10.134, 5.819], [7.743, 2.564, 15.51], [0.671, 2.4, 7.497], [8.699, 5.676, 12.66], [3.73, 6.478, 6.348], [7.495, 7.1, 5.322], [4.991, 0.89, 9.104], [7.357, 3.101, 5.962], [10.026, 3.702, 18.254], [2.057, 1.902, 20.019], [7.395, 7.127, 23.516], [0.936, 3.718, 19.766], [5.028, 0.788, 17.979], [8.543, 1.878, 23.944], [6.573, 9.011, 15.104], [8.869, 3.629, 22.131], [7.218, 9.632, 18.471], [0.872, 2.604, 15.009], [3.292, 5.374, 23.941], [0.895, 3.625, 21.938], [0.856, 8.877, 23.896], [0.85, 0.218, 19.772], [8.826, 2.114, 18.617], [8.544, 8.876, 23.944], [5.966, 3.585, 19.706], [6.144, 3.63, 21.931], [8.815, 5.204, 17.346], [3.387, 1.925, 18.501], [0.617, 7.045, 19.745], [7.395, 3.628, 23.517], [3.298, 8.881, 23.94], [6.102, 8.879, 23.885], [4.734, 8.88, 22.411], [2.057, 3.503, 18.088], [9.986, 8.878, 22.422], [3.298, 1.878, 23.94], [7.23, 1.742, 19.748], [3.614, 3.628, 22.123], [10.22, 0.611, 18.183], [9.414, 8.914, 16.362], [10.09, 5.612, 15.678], [3.619, 7.128, 22.131], [2.35, 8.1, 19.295], [4.734, 1.88, 22.41], [7.398, 0.126, 23.517], [0.854, 1.879, 23.899], [9.986, 1.879, 22.423], [2.148, 3.626, 23.521], [5.962, 0.118, 19.628], [2.16, 6.93, 16.646], [8.867, 7.131, 22.126], [6.098, 5.379, 23.888], [2.148, 7.128, 23.521], [6.145, 7.126, 21.929], [0.897, 7.131, 21.937], [4.284, 6.808, 17.952], [3.618, 0.13, 22.124], [4.579, 3.714, 18.206], [8.537, 1.632, 16.604], [2.153, 0.127, 23.522], [2.384, 10.413, 18.377], [4.066, 7.058, 19.851], [7.544, 3.985, 18.533], [10.084, 1.962, 20.288], [4.756, 1.92, 20.239], [0.85, 5.382, 23.889], [7.53, 6.715, 17.218], [8.54, 5.38, 23.94], [4.732, 5.377, 22.413], [3.135, 5.09, 17.491], [6.102, 1.881, 23.884], [4.858, 8.892, 20.224], [10.223, 5.333, 20.353], [0.27, 7.451, 15.971], [10.397, 8.912, 20.245], [8.871, 0.128, 22.131], [0.896, 0.127, 21.941], [6.146, 0.127, 21.931], [7.536, 8.598, 16.85], [9.982, 5.381, 22.416], [7.166, 0.369, 13.333], [4.232, 9.917, 13.938], [2.915, 4.312, 15.66], [2.917, 1.694, 16.435], [10.002, 4.219, 13.997], [9.194, 1.031, 11.78], [2.863, 8.699, 17.422], [3.478, 0.952, 12.306], [7.611, 8.337, 12.456], [6.22, 9.193, 13.248], [4.783, 0.694, 15.693], [0.556, 7.635, 14.012], [5.01, 5.336, 20.318], [4.404, 9.111, 16.66], [1.685, 9.271, 15.936], [8.158, 4.104, 15.726], [2.738, 8.29, 13.821], [6.224, 2.196, 15.396], [0.097, 0.526, 15.993], [3.37, 2.184, 14.037], [8.634, 2.303, 14.096], [9.683, 7.489, 12.101]]}, "structure_after_r2SCAN": {"cell_angstrom": [10.5, 10.5, 29.0], "elements": "O O O O Si O Si O O O O O Si O O Si Si Si O Si Si O O O Si O Si O O Si O O O Si O O O O O Si Si O O Si O O O O O Si Si O O O O O O Si Si O Si O O O Si Si O O Si O O Si O O Hf Hf O O O O O O O O O Hf Hf O Hf O Hf Hf Hf Hf O O Hf O Hf O O O O O O O O Hf Hf O Hf Hf Hf O O O Hf O O O O O O Hf O Hf O O O O O O Hf Hf O O O Hf O O O O Hf Hf O O O O Dy O Nb Dy O Nb Dy O O O O O Dy O Dy O O Dy", "tags": "1011000011011110101110010000111011011111000100010111010000001110010100101121121211222112121112222122121112122222112222212112111112122121111222121111111111111111111111", "positions_angstrom": [[2.411, 5.537, 10.028], [8.443, 6.073, 7.597], [6.171, 5.062, 12.159], [5.227, 10.318, 11.564], [9.724, 2.888, 8.078], [2.887, 0.908, 7.783], [4.263, 3.494, 6.751], [10.034, 6.24, 5.587], [0.678, 9.133, 9.993], [2.202, 9.544, 12.073], [4.219, 4.968, 6.084], [9.815, 6.671, 10.063], [3.62, 1.751, 8.976], [4.873, 6.368, 10.369], [0.899, 4.701, 12.324], [7.697, 0.242, 5.608], [8.762, 0.717, 13.227], [8.454, 5.959, 5.964], [6.905, 1.66, 10.624], [2.409, 2.685, 15.172], [4.914, 6.075, 11.972], [3.634, 6.554, 7.946], [2.22, 6.694, 5.781], [9.827, 10.316, 13.966], [1.938, 1.7, 6.696], [7.77, 4.581, 5.374], [6.352, 8.117, 5.868], [4.83, 7.526, 5.724], [7.727, 5.249, 9.99], [5.972, 0.404, 10.248], [8.411, 3.417, 11.623], [3.028, 2.708, 5.995], [8.924, 8.832, 8.727], [9.058, 5.656, 9.073], [8.655, 2.882, 6.891], [9.186, 2.0, 9.327], [10.113, 6.63, 17.887], [4.87, 7.46, 12.856], [2.936, 1.804, 10.409], [8.458, 2.039, 10.754], [7.491, 9.409, 8.251], [9.236, 10.458, 5.165], [0.541, 7.594, 7.682], [1.931, 8.566, 10.831], [6.641, 9.567, 5.136], [3.904, 3.24, 8.343], [10.012, 4.357, 8.713], [6.819, 9.691, 9.665], [6.643, 8.289, 7.451], [3.53, 6.614, 9.506], [7.692, 4.892, 11.569], [3.119, 8.174, 9.848], [7.672, 0.173, 7.242], [1.607, 7.202, 11.726], [0.144, 10.117, 7.449], [0.609, 8.67, 5.281], [5.844, 3.1, 6.58], [0.024, 8.908, 8.53], [0.727, 7.261, 6.082], [7.322, 1.73, 5.056], [2.018, 5.538, 11.608], [2.112, 5.481, 19.404], [3.455, 5.442, 12.417], [1.306, 0.767, 5.524], [0.179, 10.134, 5.819], [7.693, 2.421, 15.397], [0.671, 2.4, 7.497], [8.664, 5.642, 12.639], [3.73, 6.478, 6.348], [7.495, 7.1, 5.322], [5.003, 0.916, 9.097], [7.357, 3.101, 5.962], [9.918, 3.604, 18.143], [1.933, 1.796, 19.923], [7.271, 7.028, 23.408], [0.816, 3.624, 19.662], [4.913, 0.676, 17.885], [8.418, 1.778, 23.836], [6.514, 9.019, 15.035], [8.745, 3.529, 22.023], [7.126, 9.527, 18.397], [0.81, 2.498, 14.891], [3.168, 5.274, 23.833], [0.771, 3.525, 21.83], [0.732, 8.777, 23.788], [0.744, 0.107, 19.666], [8.724, 2.015, 18.505], [8.42, 8.776, 23.836], [5.858, 3.484, 19.598], [6.019, 3.53, 21.823], [8.708, 5.104, 17.224], [3.268, 1.815, 18.418], [0.485, 6.944, 19.648], [7.271, 3.528, 23.409], [3.174, 8.781, 23.832], [5.978, 8.779, 23.777], [4.61, 8.78, 22.303], [1.953, 3.399, 17.997], [9.862, 8.778, 22.314], [3.173, 1.778, 23.832], [7.105, 1.654, 19.614], [3.49, 3.528, 22.015], [10.131, 0.515, 18.086], [9.36, 8.843, 16.266], [9.996, 5.503, 15.57], [3.494, 7.028, 22.023], [2.227, 7.986, 19.205], [4.61, 1.78, 22.302], [7.274, 0.027, 23.409], [0.729, 1.779, 23.791], [9.862, 1.779, 22.315], [2.023, 3.526, 23.413], [5.859, 0.014, 19.525], [2.085, 6.802, 16.5], [8.743, 7.031, 22.018], [5.973, 5.279, 23.78], [2.023, 7.028, 23.414], [6.02, 7.026, 21.821], [0.772, 7.031, 21.829], [4.146, 6.751, 17.867], [3.493, 0.031, 22.016], [4.478, 3.596, 18.092], [8.468, 1.489, 16.502], [2.028, 0.028, 23.414], [2.282, 10.289, 18.283], [3.949, 6.961, 19.772], [7.436, 3.904, 18.435], [9.956, 1.86, 20.18], [4.637, 1.825, 20.133], [0.726, 5.282, 23.781], [7.465, 6.649, 17.05], [8.416, 5.281, 23.832], [4.607, 5.278, 22.305], [3.04, 4.974, 17.41], [5.978, 1.781, 23.776], [4.734, 8.799, 20.116], [10.091, 5.232, 20.245], [0.188, 7.336, 15.875], [10.274, 8.813, 20.139], [8.746, 0.028, 22.023], [0.772, 0.027, 21.834], [6.021, 0.027, 21.823], [7.483, 8.542, 16.749], [9.858, 5.281, 22.308], [7.226, 0.234, 13.182], [4.187, 9.819, 13.869], [2.834, 4.194, 15.591], [2.778, 1.568, 16.358], [9.935, 4.113, 13.894], [9.264, 1.005, 11.706], [2.798, 8.555, 17.33], [3.399, 0.869, 12.262], [7.504, 8.192, 12.394], [6.161, 9.136, 13.168], [4.684, 0.603, 15.618], [0.482, 7.521, 13.931], [4.877, 5.225, 20.203], [4.319, 9.005, 16.564], [1.629, 9.145, 15.829], [8.078, 3.967, 15.629], [2.708, 8.177, 13.807], [6.182, 2.032, 15.255], [0.09, 0.408, 15.922], [3.355, 2.074, 14.007], [8.628, 2.173, 14.018], [9.617, 7.468, 12.1]]}, "notes_on_the_results": {"known_limit": "Where our DFT code holds a lanthanide's 4f shell in the core, it uses pslibrary's PAW files with an added f projector. That projector was set by agreement with VASP, so a repeat in VASP isn't wholly independent. "}, "run_times": ["melt and quench of 2 cells with the learned potential PET-MAD, 64 runs (166 atoms): 2,020 to 5,031 s each on 4 vCPUs (AMD EPYC, Intel Xeon).", "r²SCAN relaxation in our DFT code, 128 runs (166 atoms): 117 to 952 s each on 16 vCPUs (AMD EPYC, Intel Xeon).", "HSE06 single point in our DFT code, 4 runs (166 atoms): 514 to 1,185 s each on 16 vCPUs (AMD EPYC, Intel Xeon)."]}